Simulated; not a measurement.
{"formula": "La2Pd3AuSn4", "space_group": "P-4m2", "property": "surface energy and work function", "of": {"face": "(0 0 1)", "terminations": ["Pd, with 2 Sn at 1.37 Å beneath it as cut", "La, with Sn at 1.20 Å beneath it as cut"]}, "method": {"name": "r²SCAN on a slab", "program": "dft", "known_error": "In our r²SCAN tests, work functions were 0.2 eV too low on average and up to 0.7 (37 faces of 16 crystals), and five elements' mean surface energies within 21% of measurement; compounds' are untested."}, "notes": ["The surface stress is rough: in our test on one face of a metal, it went from 0.8 to 1.9 N/m with the mesh and the thickness.", "The cut breaks 18.8 La–Pd (3.55 Å), 18.8 La–Sn (3.61 Å) and 4.7 Pd–Sn (2.61 Å) bonds per nm², for the two new faces together.", "The slab's two sides differ, so its energy and stress are their means, and any pair of numbers is in the order of the terminations.", "The slab is bare and stoichiometric. A learned potential (PET-OMat) chose its cut and starting positions, from which r²SCAN relaxed it, with its middle held. A reconstruction may have been missed, and no other thickness was tried.", "The values leave out spin–orbit coupling."], "values": {"mean_surface_energy_J_per_m2": 1.15, "work_function_eV": [4.51, 2.25], "mean_tensile_surface_stress_averaged_over_directions_N_per_m": -0.1, "outer_atoms_move_out_from_slab_middle_A": [{"Pd": -0.04}, {"La": -0.48}]}, "structure": {"cell": {"a": 4.611, "c": 10.844}, "sites": [["La", "2g", 0, 0.5, 0.2441], ["Pd", "1a", 0, 0, 0], ["Pd", "2g", 0, 0.5, 0.6263], ["Au", "1b", 0.5, 0.5, 0], ["Sn", "1c", 0.5, 0.5, 0.5], ["Sn", "1d", 0, 0, 0.5], ["Sn", "2g", 0, 0.5, 0.8669]], "relaxed_in": "r²SCAN", "starting_structure": "a calculated one from the Alexandria database", "slab": {"atoms": 10, "thickness_A": 10.8, "surface_cell": {"a": 4.61, "b": 4.61, "gamma": 90.0}}}, "ground_state": {"method": "r²SCAN", "program": "dft", "energy_above_hull_meV_per_atom": 0, "magnetic_order": "none"}, "run_times": {"this_property": ["The learned potential PET-OMat, first guess at the structure, which DFT may not use (10 atoms): 9 s on 4 vCPUs (AMD EPYC).", "The learned potential PET-OMat, screening and relaxations of candidate slabs, 3 runs (at most 112 atoms): from 38 s (1 face) to 5.0 min (13 faces) on 16 vCPUs, summing to 6.3 min.", "r²SCAN relaxation in a fixed cell, 3 runs (cell with vacuum): from 20 s (10 atoms, 64 k-points, 4 steps) to 1.8 min (30 atoms, 32 k-points, 8 steps) on 16 vCPUs, summing to 3.8 min.", "r²SCAN single point, 5 runs: from 15 s (10 atoms, 864 k-points) to 91 s (40 atoms, 45 k-points, cell with vacuum) on 16 vCPUs (AMD EPYC), summing to 4.0 min.", "r²SCAN single point (10 atoms, 144 k-points, cell with vacuum): 46 s on 4 vCPUs (AMD EPYC).", "Together these used 3.8 vCPU-hours.", "These runs were for 3 cuts of its faces together."]}}